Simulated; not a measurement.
{"formula": "La8In2Bi", "space_group": "C2/m", "property": "Bader charges", "method": {"name": "r²SCAN, with Bader's analysis of the density", "program": "our DFT code", "known_error": "In our tests on over 100 crystals, our DFT code's and VASP's mean charges of an element differed by 0.01 e in the median, and by about 0.3 e at most, in perchlorates, where our DFT code's match a calculation with all the electrons."}, "notes": ["Sites are numbered by element in the order of the structure's list, and are given only where an element's atoms differ by 0.05 e or more.", "A Bader charge is not an oxidation state: in a salt it's usually smaller, and in an alloy it also counts how the atoms share the space.", "Our own script averages the atoms' charges, and gives any maximum of the density on a bond between two like atoms of a non-metal or metalloid to those atoms.", "Electrons between the atoms, as in an electride, count as an atom's unless the density has a maximum there.", "The values leave out spin–orbit coupling."], "structure": {"cell": {"a": 18.308, "b": 5.055, "c": 8.492, "beta": 110.62}, "sites": [["La", "4i", 0.1003, 0, 0.4386], ["La", "4i", 0.1723, 0, 0.9233], ["La", "4i", 0.3446, 0, 0.761], ["La", "4i", 0.4456, 0, 0.2626], ["In", "4i", 0.2803, 0, 0.3304], ["Bi", "2a", 0, 0, 0]], "relaxed_in": "r²SCAN", "starting_structure": "a calculated one from the Alexandria database"}, "values": {"mean_charges_e": {"La": 0.6, "In": -1.57, "Bi": -1.62}, "charges_of_unlike_sites_e": {"La1": 0.72, "La2": 0.61, "La3": 0.71, "La4": 0.34}, "mean_basin_volumes_Å3": {"La": 30.9, "In": 37.5, "Bi": 45.2}}, "ground_state": {"method": "r²SCAN", "program": "our DFT code", "energy_above_hull_meV_per_atom": 84, "magnetic_order": "none"}, "run_times": {"this_property": ["Our DFT code, r²SCAN single point with Bader charges (11 atoms, 270 k-points): 18 s on 16 vCPUs (AMD EPYC)."]}}